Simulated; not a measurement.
{"formula": "Ta2MnCo3", "space_group": "R-3m", "property": "orbital make-up of the electronic states", "method": {"name": "r²SCAN, with Löwdin's projections of the states", "program": "our DFT code", "known_error": "In our tests on 61 crystals, our DFT code and VASP agreed within 0.05 eV on a centre and 1 point on a share nine times in ten, but another choice of orbitals often changes a share by 10 to 60% of itself, and typically moves a centre by 0.1 eV, or by 0.3 for an early metal's d and 0.7 for a metal's p."}, "notes": ["Our DFT code projects the states on free atoms' orbitals, made orthogonal by Löwdin's method, and our own script averages over energy, so counts and shares are approximate.", "A shell's centre is the mean energy of the middle 80% of its filled states, over all its element's atoms, and its marks are the means around their 10% and 90% points. Its count includes its share of the bonds, so a formally empty shell has one too.", "Energies are from the Fermi level, and states are counted down to −12 eV, or −17 for Ta 5d. A shell may have gaps between its marks, so its centre is a mean and needn't be a level. Weight in a distant band can pull a mark far out, and the centre too.", "Densities of states are of both spins, and are converged to about 5%, except beside narrow peaks and in dips. Those at the Fermi level are averaged over about 0.1 eV, so beside a steep edge they take in its tail.", "The rest of the states lies in shells that aren't named, such as most elements' outer s, or in no orbital, as between the atoms. Most metals' empty p shells aren't projected on, so their neighbours' counts and shares take in part of that weight.", "These states are calculated without spin–orbit coupling, which would split Ta 5d.", "The remaining notes are on the crystal's structure and ground state.", "r²SCAN puts the magnetic metals Cr, Fe and Co too low in energy beside many of their compounds, so one that has been made can seem unstable, most of all where that element is among its competing phases.", "r²SCAN can give a metal moments that are too large, or that the real one lacks, and can choose the wrong order."], "caution": "The crystal's structure or ground state is in some doubt; see the notes after the results.", "structure": {"cell": {"a": 4.813, "c": 11.537}, "sites": [["Ta", "6c", 0, 0, 0.3714], ["Mn", "3a", 0, 0, 0], ["Co", "9d", 0.5, 0, 0.5]], "relaxed_in": "r²SCAN", "starting_structure": "a calculated one from the Alexandria database"}, "values": {"filled_shells": {"Ta 5d": {"electrons_per_atom": 4.1, "centre_eV": -2.76, "lower_mark_eV": -5.0, "upper_mark_eV": -0.5}, "Mn 3d": {"electrons_per_atom": 5.8, "centre_eV": -2.63, "lower_mark_eV": -4.7, "upper_mark_eV": -0.8}, "Co 3d": {"electrons_per_atom": 7.8, "centre_eV": -2.34, "lower_mark_eV": -4.2, "upper_mark_eV": -0.6}}, "states_at_the_fermi_level_per_eV_per_atom": 1.07, "mean_states_per_eV_per_atom_in_ranges_from_the_fermi_level": {"−1.5 to 0 eV": 1.06, "−0.3 to 0 eV": 1.09, "0 to 0.3 eV": 0.91, "0 to 1.5 eV": 1.03}, "shares_at_the_fermi_level_percent": {"Co 3d": 59, "Ta 5d": 24, "Mn 3d": 8, "the rest": 9}, "states_at_the_fermi_level_per_eV_per_atom_of_its_element": {"Ta 5d": 0.77, "Mn 3d": 0.5, "Co 3d": 1.27}}, "ground_state": {"method": "r²SCAN", "program": "our DFT code", "energy_above_hull_meV_per_atom": 135, "magnetic_order": "ferromagnetic", "kind_of_order_is_decided_in_this_method": false}, "notes_on_the_results": {"notes": ["Within 1.5 eV of the Fermi level the density of states, per eV and atom and averaged over about 0.1 eV, is highest (1.47) at −0.70 eV. Within 1.5 eV of the Fermi level it is lowest (0.74) at −1.00 eV.", "The remaining notes are on the crystal's structure and ground state.", "The magnetic order is undecided, since the lowest states are too close to rank with confidence."]}, "run_times": {"this_property": ["Our DFT code, r²SCAN single point with density of states (6 atoms, 9×9×9 k-mesh, 17×17×17 k-mesh for the density of states, spin-polarised): 36 s on 16 vCPUs (AMD EPYC)."]}}